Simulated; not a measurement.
{"formula": "Sc6Co2Ge", "space_group": "Immm", "property": "orbital make-up of the electronic states", "method": {"name": "r²SCAN, with Löwdin's projections of the states", "program": "our DFT code", "known_error": "In our tests on 61 crystals, our DFT code and VASP agreed within 0.05 eV on a centre and 1 point on a share nine times in ten, but another choice of orbitals often changes a share by 10 to 60% of itself, and typically moves a centre by 0.1 eV, or by 0.3 for an early metal's d and 0.7 for a metal's p."}, "notes": ["Our DFT code projects the states on free atoms' orbitals, made orthogonal by Löwdin's method, and our own script averages over energy, so counts and shares are approximate.", "A shell's centre is the mean energy of the middle 80% of its filled states, over all its element's atoms, and its marks are the means around their 10% and 90% points. Its count includes its share of the bonds, so a formally empty shell has one too.", "Energies are from the Fermi level, and states are counted down to −12 eV, or −17 for Sc 3d, Ge 4s and Ge 4p. A shell may have gaps between its marks, so its centre is a mean and needn't be a level. Weight in a distant band can pull a mark far out, and the centre too.", "Densities of states are of both spins, and are converged to about 5%, except beside narrow peaks and in dips. Those at the Fermi level are averaged over about 0.1 eV, so beside a steep edge they take in its tail.", "The rest of the states lies in shells that aren't named, such as most elements' outer s, or in no orbital, as between the atoms. Most metals' empty p shells aren't projected on, so their neighbours' counts and shares take in part of that weight.", "The d shell of Sc is wide enough to take in part of the neighbours' states, so its weight in the filled states and at the Fermi level can be too high.", "The remaining notes are on the crystal's structure and ground state.", "r²SCAN puts the magnetic metals Cr, Fe and Co too low in energy beside many of their compounds, so one that has been made can seem unstable, most of all where that element is among its competing phases."], "structure": {"cell": {"a": 8.72, "b": 8.768, "c": 9.046}, "sites": [["Sc", "8l", 0, 0.2971, 0.2381], ["Sc", "8m", 0.1921, 0, 0.1738], ["Sc", "8n", 0.2776, 0.3178, 0], ["Co", "4g", 0, 0.1581, 0], ["Co", "4i", 0, 0, 0.38], ["Ge", "2b", 0, 0.5, 0.5], ["Ge", "2d", 0.5, 0, 0.5]], "relaxed_in": "r²SCAN", "starting_structure": "a calculated one from the Alexandria database"}, "values": {"filled_shells": {"Sc 3d": {"electrons_per_atom": 1.9, "centre_eV": -1.51, "lower_mark_eV": -3.3, "upper_mark_eV": -0.2}, "Co 3d": {"electrons_per_atom": 8.0, "centre_eV": -1.78, "lower_mark_eV": -2.7, "upper_mark_eV": -0.8}, "Ge 4s": {"electrons_per_atom": 1.5, "centre_eV": -8.81, "lower_mark_eV": -9.2, "upper_mark_eV": -6.1}, "Ge 4p": {"electrons_per_atom": 3.5, "centre_eV": -2.64, "lower_mark_eV": -4.1, "upper_mark_eV": -1.2}}, "states_at_the_fermi_level_per_eV_per_atom": 0.47, "mean_states_per_eV_per_atom_in_ranges_from_the_fermi_level": {"−1.5 to 0 eV": 1.0, "−0.3 to 0 eV": 0.78, "0 to 0.3 eV": 0.53, "0 to 1.5 eV": 1.18}, "shares_at_the_fermi_level_percent": {"Sc 3d": 67, "Co 3d": 12, "Ge 4p": 1, "the rest": 20}, "states_at_the_fermi_level_per_eV_per_atom_of_its_element": {"Sc 3d": 0.47, "Co 3d": 0.26, "Ge 4s": 0.009, "Ge 4p": 0.046}}, "ground_state": {"method": "r²SCAN", "program": "our DFT code", "energy_above_hull_meV_per_atom": 42, "magnetic_order": "none"}, "notes_on_the_results": {"notes": ["Within 1.5 eV of the Fermi level the density of states, per eV and atom and averaged over about 0.1 eV, is highest (1.84) at +1.10 eV. Within 1.5 eV of the Fermi level it is lowest (0.44) at +0.05 eV."]}, "run_times": {"this_property": ["Our DFT code, r²SCAN single point with density of states (18 atoms, 6×6×6 k-mesh, 11×11×11 k-mesh for the density of states): 1.9 min on 16 vCPUs (Intel Xeon)."]}}